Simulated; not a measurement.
{"series": "A molecule breaks one of a surface atom's bonds (the proton's relay: none; the surface: α-cristobalite SiO₂(101) with 2.4 OSiMe₃ and 2.4 OH per nm²; the site: 1; the bond: to CH₃; the atom's end groups: (CH₃)₃; the atom's bonds to the solid: 1)", "what_changes": "the etchant", "about": "These values are gathered from the members' own records, and the series may have further members that aren't given here. A pair of members is compared in the methods that have both. The methods disagree on it if two put it in opposite orders, each by more than any stated margin, and it's otherwise too close to tell if one is within that margin. Signs are counted likewise. A percentage is null where the mean size is within the margin. Agreement between methods doesn't show that they're right.", "quantities": [{"quantity": "the barrier from the lowest earlier minimum on the surface to the saddle, in eV", "methods_and_checks": ["Plane-wave PAW DFT on slabs in the DFT code, with no zero-point terms. A learned potential proposed the structures, r²SCAN+rVV10 converged them, and any other method is a single point on those. Where 17 saddles from the same search were set against experiments, mostly for small molecules on silicon and metals, r²SCAN+rVV10's energy from the gas was off by 0.38 eV on average (70% of their mean size), and too low in 16. Against seven measured activation energies of eliminations from silanes, halodisilanes and germanes in the gas, r²SCAN+rVV10 with zero-point terms was off by 0.18 eV on average (8%), and missed our mark on the changes between like reactions (0.28 eV off, or about 100% of their mean size). On those molecules ωB97M-V (7%) and CCSD(T) (5%) met our marks. The highest step of one atom's removal didn't predict the measured activation energies of eight whole etches of Si and SiO₂, and missed our mark. Three of those, all by halogens or their atoms, had a stage for which no path to a stable product was found, and the other five were off by 0.8 eV on average (about 80%). RPBE has no dispersion term, so can put a state that dispersion binds, as it does a large adsorbed molecule, far too high. The methods' agreement is therefore also counted without it. A value “on a cluster” is a hybrid's on the slab, corrected to the named method on a cluster that is cut from it, and so isn't independent of that hybrid's."], "members": [{"member": "COF₂", "note": "Its own record lists a doubt. Its saddle is very loose, or another motion's.", "r²SCAN+rVV10": 1.61, "CCSD(T) on a cluster": 1.89, "HSE06-D3(BJ)": 1.68, "rev-vdW-DF2": 1.43, "RPBE": 1.61, "ωB97M-V": 1.73}, {"member": "FNO", "note": "Its own record lists a doubt.", "r²SCAN+rVV10": 1.18, "CCSD(T) on a cluster": 1.45, "HSE06-D3(BJ)": 1.5, "rev-vdW-DF2": 1.2, "RPBE": 1.8, "ωB97M-V": 1.47}, {"member": "HBr", "note": "Its own record lists a doubt.", "r²SCAN+rVV10": 1.45, "CCSD(T) on a cluster": 1.64, "HSE06-D3(BJ)": 1.49, "rev-vdW-DF2": 1.43, "RPBE": 1.21, "ωB97M-V": 1.54}, {"member": "HCl", "note": "Its own record lists a doubt.", "r²SCAN+rVV10": 1.77, "CCSD(T) on a cluster": 2.01, "HSE06-D3(BJ)": 1.82, "rev-vdW-DF2": 1.74, "RPBE": 1.61, "ωB97M-V": 1.87}, {"member": "HF", "note": "Its own record lists a doubt.", "r²SCAN+rVV10": 1.81, "CCSD(T) on a cluster": 2.02, "HSE06-D3(BJ)": 1.9, "rev-vdW-DF2": 1.77, "RPBE": 1.64, "ωB97M-V": 1.89}, {"member": "HI", "note": "Its own record lists a doubt. It counts from an adsorbed form off the path, in which the gas lies 5.4 Å from the nearest of the surface's reacting atoms, and 0.16 eV of it in r²SCAN+rVV10 is only the rise from there to the path's start.", "r²SCAN+rVV10": 1.43, "CCSD(T) on a cluster": 1.66, "HSE06-D3(BJ)": 1.52, "rev-vdW-DF2": 1.45, "RPBE": 1.28, "ωB97M-V": 1.5}, {"member": "H₂O", "note": "Its own record lists a doubt.", "r²SCAN+rVV10": 2.33, "CCSD(T) on a cluster": 2.5, "HSE06-D3(BJ)": 2.41, "rev-vdW-DF2": 2.28, "RPBE": 2.32, "ωB97M-V": 2.43}, {"member": "SF₄", "note": "Its own record lists a doubt.", "r²SCAN+rVV10": 2.12, "CCSD(T) on a cluster": 2.45, "HSE06-D3(BJ)": 2.28, "rev-vdW-DF2": 1.98, "RPBE": 2.11, "ωB97M-V": 2.33}], "agreement": {"margin": 0.03, "all methods but CCSD(T) on a cluster and RPBE": {"on_each_member's_sign": {"agree": 8, "disagree": 0}, "on_each_pair's_order": {"agree": 22, "disagree": 0, "too_close_to_tell": 6}}, "all methods": {"on_each_member's_sign": {"agree": 8, "disagree": 0}, "on_each_pair's_order": {"agree": 17, "disagree": 6, "too_close_to_tell": 5}}, "HSE06-D3(BJ) against r²SCAN+rVV10": {"on_each_member's_sign": {"agree": 8, "disagree": 0}, "on_each_pair's_order": {"agree": 25, "disagree": 0, "too_close_to_tell": 3}, "mean_difference": 0.112, "mean_absolute_difference_as_percent_of_the_mean_size": 6.6, "mean_absolute_difference_in_changes_between_members_as_percent_of_their_mean_size": 20.3}, "rev-vdW-DF2 against r²SCAN+rVV10": {"on_each_member's_sign": {"agree": 8, "disagree": 0}, "on_each_pair's_order": {"agree": 24, "disagree": 0, "too_close_to_tell": 4}, "mean_difference": -0.0525, "mean_absolute_difference_as_percent_of_the_mean_size": 3.6, "mean_absolute_difference_in_changes_between_members_as_percent_of_their_mean_size": 18.1}, "ωB97M-V against r²SCAN+rVV10": {"on_each_member's_sign": {"agree": 8, "disagree": 0}, "on_each_pair's_order": {"agree": 25, "disagree": 0, "too_close_to_tell": 3}, "mean_difference": 0.133, "mean_absolute_difference_as_percent_of_the_mean_size": 7.7, "mean_absolute_difference_in_changes_between_members_as_percent_of_their_mean_size": 17.9}, "CCSD(T) on a cluster against r²SCAN+rVV10": {"on_each_member's_sign": {"agree": 8, "disagree": 0}, "on_each_pair's_order": {"agree": 26, "disagree": 0, "too_close_to_tell": 2}, "mean_difference": 0.24, "mean_absolute_difference_as_percent_of_the_mean_size": 14.0, "mean_absolute_difference_in_changes_between_members_as_percent_of_their_mean_size": 13.8}, "RPBE against r²SCAN+rVV10": {"on_each_member's_sign": {"agree": 8, "disagree": 0}, "on_each_pair's_order": {"agree": 19, "disagree": 5, "too_close_to_tell": 4}, "mean_difference": -0.015, "mean_absolute_difference_as_percent_of_the_mean_size": 9.9, "mean_absolute_difference_in_changes_between_members_as_percent_of_their_mean_size": 58.6}}}, {"quantity": "the largest rise on the whole way from the reactants to the products, any desorption included, in eV", "methods_and_checks": ["Plane-wave PAW DFT on slabs in the DFT code, with no zero-point terms. A learned potential proposed the structures, r²SCAN+rVV10 converged them, and any other method is a single point on those. Where 17 saddles from the same search were set against experiments, mostly for small molecules on silicon and metals, r²SCAN+rVV10's energy from the gas was off by 0.38 eV on average (70% of their mean size), and too low in 16. Against seven measured activation energies of eliminations from silanes, halodisilanes and germanes in the gas, r²SCAN+rVV10 with zero-point terms was off by 0.18 eV on average (8%), and missed our mark on the changes between like reactions (0.28 eV off, or about 100% of their mean size). On those molecules ωB97M-V (7%) and CCSD(T) (5%) met our marks. The highest step of one atom's removal didn't predict the measured activation energies of eight whole etches of Si and SiO₂, and missed our mark. Three of those, all by halogens or their atoms, had a stage for which no path to a stable product was found, and the other five were off by 0.8 eV on average (about 80%). RPBE has no dispersion term, so can put a state that dispersion binds, as it does a large adsorbed molecule, far too high. The methods' agreement is therefore also counted without it. A value “on a cluster” is a hybrid's on the slab, corrected to the named method on a cluster that is cut from it, and so isn't independent of that hybrid's."], "members": [{"member": "COF₂", "note": "Its own record lists a doubt. Its saddle is very loose, or another motion's.", "r²SCAN+rVV10": 1.61, "CCSD(T) on a cluster": 1.89, "HSE06-D3(BJ)": 1.68, "rev-vdW-DF2": 1.43, "RPBE": 1.95, "ωB97M-V": 1.73}, {"member": "FNO", "note": "Its own record lists a doubt.", "r²SCAN+rVV10": 1.18, "CCSD(T) on a cluster": 1.45, "HSE06-D3(BJ)": 1.5, "rev-vdW-DF2": 1.2, "RPBE": 1.84, "ωB97M-V": 1.47}, {"member": "HBr", "note": "Its own record lists a doubt.", "r²SCAN+rVV10": 1.45, "CCSD(T) on a cluster": 1.64, "HSE06-D3(BJ)": 1.49, "rev-vdW-DF2": 1.43, "RPBE": 1.44, "ωB97M-V": 1.54}, {"member": "HCl", "note": "Its own record lists a doubt.", "r²SCAN+rVV10": 1.77, "CCSD(T) on a cluster": 2.01, "HSE06-D3(BJ)": 1.82, "rev-vdW-DF2": 1.74, "RPBE": 1.71, "ωB97M-V": 1.87}, {"member": "HF", "note": "Its own record lists a doubt.", "r²SCAN+rVV10": 1.81, "CCSD(T) on a cluster": 2.02, "HSE06-D3(BJ)": 1.9, "rev-vdW-DF2": 1.77, "RPBE": 1.64, "ωB97M-V": 1.89}, {"member": "HI", "note": "Its own record lists a doubt. It counts from an adsorbed form off the path, in which the gas lies 5.4 Å from the nearest of the surface's reacting atoms, and 0.16 eV of it in r²SCAN+rVV10 is only the rise from there to the path's start.", "r²SCAN+rVV10": 1.43, "CCSD(T) on a cluster": 1.66, "HSE06-D3(BJ)": 1.52, "rev-vdW-DF2": 1.45, "RPBE": 1.73, "ωB97M-V": 1.5}, {"member": "H₂O", "note": "Its own record lists a doubt.", "r²SCAN+rVV10": 2.33, "CCSD(T) on a cluster": 2.5, "HSE06-D3(BJ)": 2.41, "rev-vdW-DF2": 2.28, "RPBE": 2.32, "ωB97M-V": 2.43}, {"member": "SF₄", "note": "Its own record lists a doubt.", "r²SCAN+rVV10": 2.12, "CCSD(T) on a cluster": 2.45, "HSE06-D3(BJ)": 2.28, "rev-vdW-DF2": 1.98, "RPBE": 2.62, "ωB97M-V": 2.33}], "agreement": {"margin": 0.03, "all methods but CCSD(T) on a cluster and RPBE": {"on_each_member's_sign": {"agree": 8, "disagree": 0}, "on_each_pair's_order": {"agree": 22, "disagree": 0, "too_close_to_tell": 6}}, "all methods": {"on_each_member's_sign": {"agree": 8, "disagree": 0}, "on_each_pair's_order": {"agree": 15, "disagree": 10, "too_close_to_tell": 3}}, "HSE06-D3(BJ) against r²SCAN+rVV10": {"on_each_member's_sign": {"agree": 8, "disagree": 0}, "on_each_pair's_order": {"agree": 25, "disagree": 0, "too_close_to_tell": 3}, "mean_difference": 0.112, "mean_absolute_difference_as_percent_of_the_mean_size": 6.6, "mean_absolute_difference_in_changes_between_members_as_percent_of_their_mean_size": 20.3}, "rev-vdW-DF2 against r²SCAN+rVV10": {"on_each_member's_sign": {"agree": 8, "disagree": 0}, "on_each_pair's_order": {"agree": 24, "disagree": 0, "too_close_to_tell": 4}, "mean_difference": -0.0525, "mean_absolute_difference_as_percent_of_the_mean_size": 3.6, "mean_absolute_difference_in_changes_between_members_as_percent_of_their_mean_size": 18.1}, "ωB97M-V against r²SCAN+rVV10": {"on_each_member's_sign": {"agree": 8, "disagree": 0}, "on_each_pair's_order": {"agree": 25, "disagree": 0, "too_close_to_tell": 3}, "mean_difference": 0.133, "mean_absolute_difference_as_percent_of_the_mean_size": 7.7, "mean_absolute_difference_in_changes_between_members_as_percent_of_their_mean_size": 17.9}, "CCSD(T) on a cluster against r²SCAN+rVV10": {"on_each_member's_sign": {"agree": 8, "disagree": 0}, "on_each_pair's_order": {"agree": 26, "disagree": 0, "too_close_to_tell": 2}, "mean_difference": 0.24, "mean_absolute_difference_as_percent_of_the_mean_size": 14.0, "mean_absolute_difference_in_changes_between_members_as_percent_of_their_mean_size": 13.8}, "RPBE against r²SCAN+rVV10": {"on_each_member's_sign": {"agree": 8, "disagree": 0}, "on_each_pair's_order": {"agree": 17, "disagree": 9, "too_close_to_tell": 2}, "mean_difference": 0.194, "mean_absolute_difference_as_percent_of_the_mean_size": 15.0, "mean_absolute_difference_in_changes_between_members_as_percent_of_their_mean_size": 78.3}}}, {"quantity": "the saddle's energy from the gas, in eV", "methods_and_checks": ["Plane-wave PAW DFT on slabs in the DFT code, with no zero-point terms. A learned potential proposed the structures, r²SCAN+rVV10 converged them, and any other method is a single point on those. Where 17 saddles from the same search were set against experiments, mostly for small molecules on silicon and metals, r²SCAN+rVV10's energy from the gas was off by 0.38 eV on average (70% of their mean size), and too low in 16. Against seven measured activation energies of eliminations from silanes, halodisilanes and germanes in the gas, r²SCAN+rVV10 with zero-point terms was off by 0.18 eV on average (8%), and missed our mark on the changes between like reactions (0.28 eV off, or about 100% of their mean size). On those molecules ωB97M-V (7%) and CCSD(T) (5%) met our marks. The highest step of one atom's removal didn't predict the measured activation energies of eight whole etches of Si and SiO₂, and missed our mark. Three of those, all by halogens or their atoms, had a stage for which no path to a stable product was found, and the other five were off by 0.8 eV on average (about 80%). RPBE has no dispersion term, so can put a state that dispersion binds, as it does a large adsorbed molecule, far too high. The methods' agreement is therefore also counted without it. A value “on a cluster” is a hybrid's on the slab, corrected to the named method on a cluster that is cut from it, and so isn't independent of that hybrid's."], "members": [{"member": "COF₂", "note": "Its own record lists a doubt. Its saddle is very loose, or another motion's.", "r²SCAN+rVV10": 1.25, "CCSD(T) on a cluster": 1.53, "HSE06-D3(BJ)": 1.42, "rev-vdW-DF2": 1.17, "RPBE": 1.95, "ωB97M-V": 1.39}, {"member": "FNO", "note": "Its own record lists a doubt.", "r²SCAN+rVV10": 1.05, "CCSD(T) on a cluster": 1.31, "HSE06-D3(BJ)": 1.4, "rev-vdW-DF2": 1.1, "RPBE": 1.84, "ωB97M-V": 1.36}, {"member": "HBr", "note": "Its own record lists a doubt.", "r²SCAN+rVV10": 1.0, "CCSD(T) on a cluster": 1.23, "HSE06-D3(BJ)": 1.02, "rev-vdW-DF2": 1.03, "RPBE": 1.44, "ωB97M-V": 1.13}, {"member": "HCl", "note": "Its own record lists a doubt.", "r²SCAN+rVV10": 1.28, "CCSD(T) on a cluster": 1.55, "HSE06-D3(BJ)": 1.34, "rev-vdW-DF2": 1.29, "RPBE": 1.71, "ωB97M-V": 1.42}, {"member": "HF", "note": "Its own record lists a doubt.", "r²SCAN+rVV10": 1.19, "CCSD(T) on a cluster": 1.51, "HSE06-D3(BJ)": 1.37, "rev-vdW-DF2": 1.22, "RPBE": 1.66, "ωB97M-V": 1.36}, {"member": "HI", "note": "Its own record lists a doubt.", "r²SCAN+rVV10": 1.11, "CCSD(T) on a cluster": 1.34, "HSE06-D3(BJ)": 1.11, "rev-vdW-DF2": 1.16, "RPBE": 1.73, "ωB97M-V": 1.18}, {"member": "H₂O", "note": "Its own record lists a doubt.", "r²SCAN+rVV10": 1.52, "CCSD(T) on a cluster": 1.74, "HSE06-D3(BJ)": 1.67, "rev-vdW-DF2": 1.54, "RPBE": 2.15, "ωB97M-V": 1.68}, {"member": "SF₄", "note": "Its own record lists a doubt.", "r²SCAN+rVV10": 1.78, "CCSD(T) on a cluster": 2.11, "HSE06-D3(BJ)": 2.02, "rev-vdW-DF2": 1.75, "RPBE": 2.62, "ωB97M-V": 2.0}], "agreement": {"margin": 0.03, "all methods but CCSD(T) on a cluster and RPBE": {"on_each_member's_sign": {"agree": 8, "disagree": 0}, "on_each_pair's_order": {"agree": 20, "disagree": 4, "too_close_to_tell": 4}}, "all methods": {"on_each_member's_sign": {"agree": 8, "disagree": 0}, "on_each_pair's_order": {"agree": 18, "disagree": 6, "too_close_to_tell": 4}}, "HSE06-D3(BJ) against r²SCAN+rVV10": {"on_each_member's_sign": {"agree": 8, "disagree": 0}, "on_each_pair's_order": {"agree": 22, "disagree": 2, "too_close_to_tell": 4}, "mean_difference": 0.146, "mean_absolute_difference_as_percent_of_the_mean_size": 11.5, "mean_absolute_difference_in_changes_between_members_as_percent_of_their_mean_size": 46.9}, "rev-vdW-DF2 against r²SCAN+rVV10": {"on_each_member's_sign": {"agree": 8, "disagree": 0}, "on_each_pair's_order": {"agree": 25, "disagree": 1, "too_close_to_tell": 2}, "mean_difference": 0.01, "mean_absolute_difference_as_percent_of_the_mean_size": 2.9, "mean_absolute_difference_in_changes_between_members_as_percent_of_their_mean_size": 16.5}, "ωB97M-V against r²SCAN+rVV10": {"on_each_member's_sign": {"agree": 8, "disagree": 0}, "on_each_pair's_order": {"agree": 23, "disagree": 1, "too_close_to_tell": 4}, "mean_difference": 0.167, "mean_absolute_difference_as_percent_of_the_mean_size": 13.2, "mean_absolute_difference_in_changes_between_members_as_percent_of_their_mean_size": 26.7}, "CCSD(T) on a cluster against r²SCAN+rVV10": {"on_each_member's_sign": {"agree": 8, "disagree": 0}, "on_each_pair's_order": {"agree": 25, "disagree": 0, "too_close_to_tell": 3}, "mean_difference": 0.267, "mean_absolute_difference_as_percent_of_the_mean_size": 21.0, "mean_absolute_difference_in_changes_between_members_as_percent_of_their_mean_size": 16.5}, "RPBE against r²SCAN+rVV10": {"on_each_member's_sign": {"agree": 8, "disagree": 0}, "on_each_pair's_order": {"agree": 22, "disagree": 4, "too_close_to_tell": 2}, "mean_difference": 0.615, "mean_absolute_difference_as_percent_of_the_mean_size": 48.3, "mean_absolute_difference_in_changes_between_members_as_percent_of_their_mean_size": 63.5}}}, {"quantity": "the adsorption energy, in eV"}, {"quantity": "the reaction energy, in eV", "methods_and_checks": ["Plane-wave PAW DFT on slabs in the DFT code, with no zero-point terms. A learned potential proposed the structures, r²SCAN+rVV10 converged them, and any other method is a single point on those. Where 17 saddles from the same search were set against experiments, mostly for small molecules on silicon and metals, r²SCAN+rVV10's energy from the gas was off by 0.38 eV on average (70% of their mean size), and too low in 16. Against seven measured activation energies of eliminations from silanes, halodisilanes and germanes in the gas, r²SCAN+rVV10 with zero-point terms was off by 0.18 eV on average (8%), and missed our mark on the changes between like reactions (0.28 eV off, or about 100% of their mean size). On those molecules ωB97M-V (7%) and CCSD(T) (5%) met our marks. The highest step of one atom's removal didn't predict the measured activation energies of eight whole etches of Si and SiO₂, and missed our mark. Three of those, all by halogens or their atoms, had a stage for which no path to a stable product was found, and the other five were off by 0.8 eV on average (about 80%). RPBE has no dispersion term, so can put a state that dispersion binds, as it does a large adsorbed molecule, far too high. The methods' agreement is therefore also counted without it. A value “on a cluster” is a hybrid's on the slab, corrected to the named method on a cluster that is cut from it, and so isn't independent of that hybrid's."], "members": [{"member": "COF₂", "note": "Its own record lists a doubt. It's to the lowest product found. The path's own is -1.93 eV in r²SCAN+rVV10.", "r²SCAN+rVV10": -2.22, "CCSD(T) on a cluster": -2.26, "HSE06-D3(BJ)": -2.14, "rev-vdW-DF2": -2.23, "RPBE": -2.46, "ωB97M-V": -2.19}, {"member": "FNO", "note": "Its own record lists a doubt. It's to the lowest product found. The path's own is -1.88 eV in r²SCAN+rVV10.", "r²SCAN+rVV10": -2.11, "CCSD(T) on a cluster": -2.38, "HSE06-D3(BJ)": -2.25, "rev-vdW-DF2": -2.02, "RPBE": -2.19, "ωB97M-V": -2.31}, {"member": "HBr", "note": "Its own record lists a doubt. It's to the lowest product found. The path's own is -1.12 eV in r²SCAN+rVV10.", "r²SCAN+rVV10": -1.25, "CCSD(T) on a cluster": -1.2, "HSE06-D3(BJ)": -1.28, "rev-vdW-DF2": -1.19, "RPBE": -1.19, "ωB97M-V": -1.2}, {"member": "HCl", "note": "Its own record lists a doubt.", "r²SCAN+rVV10": -1.28, "CCSD(T) on a cluster": -1.25, "HSE06-D3(BJ)": -1.23, "rev-vdW-DF2": -1.2, "RPBE": -1.18, "ωB97M-V": -1.25}, {"member": "HF", "note": "Its own record lists a doubt. It's to the lowest product found. The path's own is -1.80 eV in r²SCAN+rVV10.", "r²SCAN+rVV10": -2.02, "CCSD(T) on a cluster": -1.93, "HSE06-D3(BJ)": -1.88, "rev-vdW-DF2": -1.96, "RPBE": -2.22, "ωB97M-V": -1.92}, {"member": "HI", "note": "Its own record lists a doubt. It's to the lowest product found. The path's own is -1.04 eV in r²SCAN+rVV10. r²SCAN+rVV10 chose that product, and in RPBE the record's other one is lower.", "r²SCAN+rVV10": -1.1, "CCSD(T) on a cluster": -1.05, "HSE06-D3(BJ)": -1.19, "rev-vdW-DF2": -1.02, "RPBE": -0.83, "ωB97M-V": -1.05}, {"member": "H₂O", "note": "Its own record lists a doubt.", "r²SCAN+rVV10": -1.64, "CCSD(T) on a cluster": -1.59, "HSE06-D3(BJ)": -1.53, "rev-vdW-DF2": -1.58, "RPBE": -1.53, "ωB97M-V": -1.55}, {"member": "SF₄", "note": "Its own record lists a doubt. It's to the lowest product found. The path's own is -1.94 eV in r²SCAN+rVV10.", "r²SCAN+rVV10": -2.17, "CCSD(T) on a cluster": -2.23, "HSE06-D3(BJ)": -2.14, "rev-vdW-DF2": -2.18, "RPBE": -2.41, "ωB97M-V": -2.13}], "agreement": {"margin": 0.03, "all methods but CCSD(T) on a cluster and RPBE": {"on_each_member's_sign": {"agree": 8, "disagree": 0}, "on_each_pair's_order": {"agree": 24, "disagree": 3, "too_close_to_tell": 1}}, "all methods": {"on_each_member's_sign": {"agree": 8, "disagree": 0}, "on_each_pair's_order": {"agree": 23, "disagree": 3, "too_close_to_tell": 2}}, "HSE06-D3(BJ) against r²SCAN+rVV10": {"on_each_member's_sign": {"agree": 8, "disagree": 0}, "on_each_pair's_order": {"agree": 24, "disagree": 2, "too_close_to_tell": 2}, "mean_difference": 0.0187, "mean_absolute_difference_as_percent_of_the_mean_size": 4.9, "mean_absolute_difference_in_changes_between_members_as_percent_of_their_mean_size": 21.6}, "rev-vdW-DF2 against r²SCAN+rVV10": {"on_each_member's_sign": {"agree": 8, "disagree": 0}, "on_each_pair's_order": {"agree": 27, "disagree": 0, "too_close_to_tell": 1}, "mean_difference": 0.0512, "mean_absolute_difference_as_percent_of_the_mean_size": 3.3, "mean_absolute_difference_in_changes_between_members_as_percent_of_their_mean_size": 7.9}, "ωB97M-V against r²SCAN+rVV10": {"on_each_member's_sign": {"agree": 8, "disagree": 0}, "on_each_pair's_order": {"agree": 25, "disagree": 2, "too_close_to_tell": 1}, "mean_difference": 0.0238, "mean_absolute_difference_as_percent_of_the_mean_size": 4.3, "mean_absolute_difference_in_changes_between_members_as_percent_of_their_mean_size": 16.1}, "CCSD(T) on a cluster against r²SCAN+rVV10": {"on_each_member's_sign": {"agree": 8, "disagree": 0}, "on_each_pair's_order": {"agree": 24, "disagree": 2, "too_close_to_tell": 2}, "mean_difference": -0.0125, "mean_absolute_difference_as_percent_of_the_mean_size": 4.6, "mean_absolute_difference_in_changes_between_members_as_percent_of_their_mean_size": 21.9}, "RPBE against r²SCAN+rVV10": {"on_each_member's_sign": {"agree": 8, "disagree": 0}, "on_each_pair's_order": {"agree": 26, "disagree": 0, "too_close_to_tell": 2}, "mean_difference": -0.0275, "mean_absolute_difference_as_percent_of_the_mean_size": 9.4, "mean_absolute_difference_in_changes_between_members_as_percent_of_their_mean_size": 41.5}}}]}